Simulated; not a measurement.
{"formula": "PrNi5Sn", "space_group": "P6_3/mmc", "property": "Mössbauer parameters", "of": {"nucleus": "119Sn"}, "method": {"name": "r²SCAN", "program": "our DFT code", "known_error": "In our tests its isomer shifts missed 27 measured ones by 0.12 mm/s on average, and its splittings were typically a quarter off, and too large for tin(II)."}, "notes": ["The parameters are for atoms at rest. Velocities are for the γ ray of 23.87 keV. The splitting has the sign of eQVzz, for the excited level's tabulated quadrupole moment Q of −132 mb (Stone, IAEA, INDC(NDS)-0833, 2021).", "The hyperfine field rests on the calculated magnetic order, leaves out its orbital and dipolar parts, and isn't given as a value. At Sb in Pd₂MnSb it was 15% too large (Phys. Rev. C 13, OSTI 7362589).", "The isomer shift is against CaSnO₃ or SnO₂, from the density at the nucleus by a straight line that is fitted to the measured shifts of 27 sites. How well it ranks similar crystals hasn't been tested. Any hyperfine field from the 4f moments of Pr is left out.", "Spin–orbit coupling is left out, which can move the gradients at and beside Sn. In our tests it moved some heavy elements' by next to nothing, and Bi's in Bi₂Se₃ by over half.", "The gradients are those of the magnetic state, whose order, uneven filling of the orbitals or slight distortion can give a site a gradient or an asymmetry that the structure's symmetry forbids.", "The remaining notes are on the crystal's structure and ground state.", "Pr is calculated as trivalent, with its 4f electrons held in the core, so their moment and levels are left out. Its PAW file is pslibrary's, regenerated with an added f projector that was set by agreement with VASP.", "The ground state's values with spin–orbit coupling are our DFT code's without it, plus the changes that VASP finds in r²SCAN, since our DFT code can't add it with our PAW files that hold 4f electrons in the core.", "r²SCAN can give a metal moments that are too large, or that the real one lacks, and can choose the wrong order."], "caution": "The crystal's structure or ground state is in some doubt; see the notes after the results.", "structure": {"cell": {"a": 4.907, "c": 19.619}, "sites": [["Pr", "2a", 0, 0, 0], ["Pr", "2c", "1/3", "2/3", 0.25], ["Ni", "2b", 0, 0, 0.25], ["Ni", "2d", "1/3", "2/3", 0.75], ["Ni", "4f", "1/3", "2/3", 0.5446], ["Ni", "12k", 0.1664, 0.3328, 0.6474], ["Sn", "4f", "1/3", "2/3", 0.0874]], "relaxed_in": "r²SCAN", "starting_structure": "a calculated one from the Materials Project"}, "values": {"sites": {"Sn": {"isomer_shift_mm_per_s": 1.59, "quadrupole_splitting_mm_per_s": 0.9, "Vzz_1e21_V_per_m2": -10.8, "asymmetry": 0, "Vzz_axis": "along c (towards a neighbouring Ni)", "contact_hyperfine_field_T": null}}}, "ground_state": {"method": "r²SCAN", "program": "our DFT code", "energy_above_hull_meV_per_atom": 16, "magnetic_order_without_4f_moments": "antiferromagnetic", "kind_of_order_is_decided_in_this_method": false}, "notes_on_the_results": {"notes": ["At Sn the calculation gives a contact hyperfine field of size 5.1 T.", "By Löwdin's projections, Sn's valence shell holds 1.41 s and 3.07 p electrons, of which the p orbital along the axis of Vzz holds 1.07 electrons, and the two across it 1.00 each on average. These counts move charge from anions to cations, so they compare only between sites with like neighbours, and to about 0.03 electron. In our tests an imbalance of under 0.2 electron followed the gradient poorly. In a few test crystals an s electron was worth about +3.6 mm/s of shift, and a p electron −0.4.", "The remaining notes are on the crystal's structure and ground state.", "The magnetic order is undecided, since the lowest states are too close to rank with confidence."]}, "run_times": {"this_property": ["Our DFT code, r²SCAN single point with electric field gradients, 2 runs (28 atoms, spin-polarised): 3.4 min (363 k-points) and 3.5 min (243 k-points) on 16 vCPUs (AMD EPYC).", "Our DFT code, r²SCAN single point (28 atoms, 300 k-points, spin-polarised): 3.8 min on 16 vCPUs (AMD EPYC).", "Together these used 2.9 vCPU-hours."]}}